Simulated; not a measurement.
{"formula": "C4H20MnN4Te2", "space_group": "C2/c", "property": "magnetic ground state among collinear orders", "method": {"name": "r²SCAN+rVV10", "program": "dft", "known_error": "On insulators without a U in our tests, it told rightly whether a magnet has a net moment or is an antiferromagnet in 124 of 135, missed measured ordered moments by 0.4 μB on average, and gave an order to 9 of 22 that really have none. Its competing phases and elements may have used one too. Put on one zero, their energies agreed within 0.13 meV per atom in nine of ten, but about one magnetic run in fifty ended in another state."}, "notes": ["The moments are spins alone, and a site's is that within a sphere whose radius is about 0.4 of its atom's shortest bond.", "The values with spin–orbit coupling rest on a further run, with no atom moved and the spins started along c. All the others leave it out.", "Without a U, the gap in r²SCAN+rVV10 of a compound with moments on an open d shell can be several times too narrow."], "caution": "Some of these results are doubtful; see the notes after them.", "structure": {"cell": {"a": 17.486, "b": 6.2, "c": 11.919, "beta": 109.7}, "sites": [["N", "8f", 0.0644, 0.2031, 0.4008], ["N", "8f", 0.106, 0.2377, 0.0497], ["H", "8f", 0.0333, 0.3439, 0.3727], ["H", "8f", 0.0585, 0.1161, 0.3253], ["H", "8f", 0.0802, 0.3783, 0.0643], ["H", "8f", 0.1159, 0.259, 0.9706], ["H", "8f", 0.1639, 0.2978, 0.5506], ["H", "8f", 0.1714, 0.3805, 0.4118], ["H", "8f", 0.1733, 0.2064, 0.2316], ["H", "8f", 0.1859, 0.1055, 0.4559], ["H", "8f", 0.2133, 0.0625, 0.1366], ["H", "8f", 0.2265, 0.3455, 0.1504], ["Mn", "4a", 0, 0, 0], ["C", "8f", 0.1512, 0.2509, 0.4577], ["C", "8f", 0.1843, 0.2131, 0.1469], ["Te", "8f", 0.0692, 0.2737, 0.7178]], "relaxed_in": "r²SCAN+rVV10", "starting_structure": "a calculated one from the Materials Project"}, "values": {"magnetic_order": "antiferromagnetic", "kind_of_order_is_decided_in_this_method": true, "net_moment_μB_per_formula_unit": 0.0, "site_moments_μB": {"Mn": [4.23, -4.23]}, "with_spin_orbit": {"sizes_of_spin_moments_μB": {"Mn": 4.23}}, "without_it_on_the_same_k_points": {"sizes_of_spin_moments_μB": {"Mn": 4.23}}, "list_of_orders": [{"order": "spins opposed in all of the Mn–Mn pairs at 5.96 Å, none at 6.20 Å and all at 9.28 Å", "energy_meV_per_magnetic_atom": -2.7}, {"order": "the ground state's order (spins opposed in all of the Mn–Mn pairs at 5.96 Å, none at 6.20 Å and none at 9.28 Å)", "energy_meV_per_magnetic_atom": -2.6}, {"order": "spins opposed in all of the Mn–Mn pairs at 5.96 Å, all at 6.20 Å and half at 9.28 Å", "energy_meV_per_magnetic_atom": -2.3}, {"order": "spins opposed in half of the Mn–Mn pairs at 5.96 Å, none at 6.20 Å and all at 9.28 Å", "energy_meV_per_magnetic_atom": -1.4}, {"order": "parallel spins", "energy_meV_per_magnetic_atom": 0}]}, "ground_state": {"method": "r²SCAN+rVV10", "program": "dft", "energy_above_hull_meV_per_atom": 59}, "notes_on_the_results": {"notes": ["By their coarse meshes of k-points, the list's energies can be several meV off.", "Spins are opposed in all of the Mn–Mn pairs at 5.96 Å and in none at 6.20 Å. The spins form alternating (001) layers, 5.6 Å apart.", "This is the lowest state found from 13 collinear starts. The list's distances and energies, per Mn, are from rougher runs with fewer k-points, on the structure relaxed from parallel spins. With the full k-points, and relaxed only where that promised a gain, this state lies 2.6 meV per Mn below parallel spins. Relaxing this order promised next to no gain, so its structure is the one to which the parallel start relaxed. The order that is lowest in the list has no final run to set against this one, so the pattern of the opposed spins is in doubt. The list leaves out further states, from −1.3 up."]}}